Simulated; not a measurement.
{"formula": "ScInSn", "space_group": "P2_1/c", "property": "optical response and colour of a metal", "method": {"name": "r²SCAN", "program": "dft", "known_error": "In our tests on 21 metals, its reflectance near 633 nm missed the measured one by 4 percentage points in the median, but by 19 to 28 in copper, TiN and AuAl₂, and in an earlier test by 38 in VN."}, "notes": ["The spectrum is that of independent particles, without local fields or spin–orbit coupling. The free electrons' damping isn't calculated, but taken as 0.1 eV. The transitions between bands are smeared by 0.1 eV, and their lifetimes, which would smooth peaks and dips, are left out.", "A reflectance is a flat surface's at normal incidence, and the colour is that of its mirror reflection in daylight. They and ε are means over polarisations. The film is free-standing and has that mean ε, and the sunlight is AM1.5G. The sphere is far smaller than the wavelength, and a value for a range is a mean over photon energy.", "The lowest plasmon is taken as the first energy at which ε₁ rises through zero with an ε₂ under 2, or under 5 if that zero is sharp. The strongest peak of energy loss can lie far higher. Over 8 eV ε₁ often grazes zero, so the plasmon can be many eV wide, and another zero could have counted. Its energy hasn't been tested against measurement."], "values": {"unscreened_plasma_energy_of_free_electrons_eV": 3.27, "least_unscreened_plasma_energy_over_polarisations_eV": 2.97, "polarisation_of_plasmon_and_onset": "in the direction in which the crystal conducts best", "lowest_plasmon_eV": 13.27, "interband_onset_eV": null, "reflectance_percent": {"450 nm": 62, "550 nm": 63, "633 nm": 63, "650 nm": 63}, "permittivity_at_633_nm": {"ε1": -2.7, "ε2": 32}, "interband_ε2": {"0.5 eV": 59, "0.75 eV": 46, "1 eV": 42, "1.25 eV": 39, "1.5 eV": 36, "2 eV": 32, "3 eV": 16, "5 eV": 7.6}, "plasmonic_quality_−ε1/ε2_at_633_nm": 0.08, "colour_CIELAB": {"L*": 83, "a*": 0, "b*": 1, "C*": 1}, "sunlight_absorbed_by_an_opaque_piece_percent": 37, "daylight_through_a_10_nm_film_percent": 15, "width_of_hyperbolic_range_eV": 0.0, "absorption_of_a_small_sphere_in_water_um2_per_um3": {"400 to 700 nm": 11, "700 to 1350 nm": 3.6}, "mean_interband_ε2_from_800_to_2500_nm": 43}, "structure": {"cell": {"a": 8.372, "b": 5.924, "c": 6.161, "beta": 110.59}, "sites": [["Sc", "4e", 0.1625, 0.1155, 0.1987], ["In", "4e", 0.4834, 0.2033, 0.6391], ["Sn", "4e", 0.1601, 0.6124, 0.1952]], "relaxed_in": "r²SCAN", "starting_structure": "a calculated one from the Alexandria database"}, "ground_state": {"method": "r²SCAN", "program": "dft", "energy_above_hull_meV_per_atom": 54, "magnetic_order": "none"}, "notes_on_the_results": {"notes": ["The free electrons' plasma energy is 3.27 eV (3.6 nearly perpendicular to the ab plane, 3.2 along b and 3.0 at 3° from a). The plasmon is given for light polarised in the direction in which the crystal conducts best. That polarisation's ε₁ first rises through zero at 0.65 eV, but with an ε₂ of 43 that is too damped to count as a plasmon. The lowest zero that is sharp, or has little loss, is the plasmon at 13.27 eV.", "For light polarised in the direction in which the crystal conducts best, the ε₂ of the transitions between bands is already over 1 at 0.3 eV, the lowest energy that is looked at, so no onset is given. A clear window, in which it stays under 1 just above the plasmon, is looked for only where the plasmon lies under 5 eV.", "At 633 nm, by axis, ε is −7.9 + 34i along c, −4.3 + 29i along b and 4.1 + 34i perpendicular to the bc plane. Depending on the polarisation, the reflectance runs from 60 to 66%, a contrast of 5 points by the unrounded values.", "The absorption of a small sphere of it in water has no strong, clear peak between 0.5 and 5 eV, but rises to 64 μm² per μm³ by 5 eV. The sphere's plasmon needs ε₁ near −3.5 and a small ε₂.", "From 1.27 eV to 2.08 eV, ε₁ is negative for one polarisation and positive for another, and that is the widest of several such stretches. But to count as hyperbolic it has to be larger in size than ε₂ in both, and no such range is 0.05 eV wide. Within that stretch it comes nearest at 1.83 eV, where ε is −5.8 + 37i at 5° from c and 5.1 + 34i nearly perpendicular to the bc plane.", "The remaining notes are on the crystal's structure and ground state.", "Another structure of this formula, one from Alexandria in space group Cmcm, lies 43 meV per atom below the crystal."]}, "run_times": {"this_property": ["r²SCAN single point with independent-particle optics (12 atoms, 216 k-points, 108-point k-mesh for the optics, 179 bands, k·p interpolation between the k-points): 93 s on 16 vCPUs (Intel Xeon)."]}}